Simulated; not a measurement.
{"formula": "NbMoS4", "space_group": "P-6m2", "property": "relaxed structure and formation energy", "method": {"name": "r²SCAN+rVV10", "program": "dft", "known_error": "On layered crystals in our tests, it missed measured formation enthalpies by 0.08 eV per atom and volumes by 1.9% on average. Its competing phases and elements may have used any of our builds. Put on one zero, their energies agreed within 0.13 meV per atom in nine of ten, but about one magnetic run in fifty ended in another state."}, "notes": ["A learned potential took the relaxation's first steps, and DFT finished it. No distortion of lower symmetry was looked for, except any that an order of spins or orbitals brings, so the crystal may be unstable against one.", "The hull is built from a list of measured and predicted phases of these elements, in the same method. Most of those were relaxed by a learned potential and then loosely by DFT, which in a few left the potential's cell as it was.", "In our tests the cohesive energies of 22 transition metals missed by 0.4 eV per atom on average, and a compound carries its elements' errors in proportion.", "A label such as S1 counts that element's sites, in the structure's order.", "Through its 6 S, Nb shares edges with 6 Nb. Through its 6 S, Mo shares edges with 6 Mo.", "The formation energy is relative to bcc Nb, bcc Mo and orthorhombic S₈.", "r²SCAN+rVV10 can give a metal moments that are too large, or that the real one lacks, and can choose the wrong order."], "caution": "Some of these results are doubtful; see the notes after them.", "structure": {"cell": {"a": 3.26, "c": 12.185}, "sites": [["Nb", "1a", 0, 0, 0], ["Mo", "1b", 0, 0, 0.5], ["S", "2h", "1/3", "2/3", 0.13], ["S", "2i", "2/3", "1/3", 0.3748]], "relaxed_in": "r²SCAN+rVV10", "before_relaxation": {"source": "a calculated one from the Open Quantum Materials Database", "space_group": "P-6m2", "cell": {"a": 3.266, "c": 12.775}, "sites": [["Nb", "1a", 0, 0, 0], ["Mo", "1b", 0, 0, 0.5], ["S", "2h", "1/3", "2/3", 0.1249], ["S", "2i", "2/3", "1/3", 0.3798]]}}, "values": {"formation_energy_eV_per_atom": -1.089, "energy_above_hull_meV_per_atom": 20, "cohesive_energy_eV_per_atom": 5.27, "band_gap_eV": 0.0, "states_at_fermi_level_per_eV_per_atom": 0.15, "unenhanced_sommerfeld_coefficient_mJ_per_K2_per_mol_of_atoms": 0.34, "density_g_per_cm3": 4.69, "volume_Å3_per_atom": 18.69, "magnetic_order": "antiferromagnetic", "kind_of_order_is_decided_in_this_method": true, "net_moment_μB_per_formula_unit": 0.0, "dimensions_of_bonding": 2, "is_polar": false, "nearest_neighbours_Å": {"Mo–S": 2.42, "Nb–S": 2.46}, "neighbours": {"Nb": "6 S at 2.46 Å and 6 Nb at 3.26 Å [NbS₆ trigonal prism]", "Mo": "6 S at 2.42 Å and 6 Mo at 3.26 Å [MoS₆ trigonal prism]", "S1": "3 Nb at 2.46 Å", "S2": "3 Mo at 2.42 Å"}, "lowest_mixture_of_other_formulas": [{"formula": "MoS2", "space_group": "P6_3/mmc", "share_of_atoms": 0.5, "formation_energy_eV_per_atom": -0.991, "structure_is_from": "the Materials Project"}, {"formula": "NbS2", "space_group": "P6_3/mmc", "share_of_atoms": 0.5, "formation_energy_eV_per_atom": -1.225, "structure_is_from": "the Materials Project"}], "energy_above_that_mixture_meV_per_atom": 20}, "notes_on_the_results": {"notes": ["The states at the Fermi level are averaged over about 0.1 eV. Its bands overlap so little that this average may be what gives it most of them, so they and the Sommerfeld coefficient are only rough.", "The strongest bonds, judged by their lengths, form layers, and the shortest contact between those is S–S at 3.53 Å.", "Another structure of this formula, one from the Materials Project in space group Pm, lies 7 meV per atom below the crystal. That structure has a formation energy of −1.095 eV per atom and 18.7 Å³ per atom, and is listed with 6 atoms in its primitive cell. On its own mesh of k-points, that structure's gap is 0.1 eV in r²SCAN+rVV10 (a full calculation may find another magnetic order, and a gap that differs by about 1 eV).", "In its magnetic order, a distortion shifts atoms by up to 0.01 Å, which is averaged out in the structure that is given.", "It has no gap, as the valence and conduction bands overlap, by at least 0.20 eV.", "Its bands, in r²SCAN+rVV10, touch or overlap only slightly, and that functional can close a real gap."]}, "run_times": {"relaxation_and_ground_state": ["The learned potential PET-MAD, first guess at the structure, which DFT may not use (6 atoms): 11 s on 4 vCPUs (Intel Xeon).", "r²SCAN+rVV10 single point, 12 runs: from 6 s (6 atoms, 363 k-points, light settings) to 26 s (12 atoms, 242 k-points, spin-polarised, light settings) on 4 vCPUs (AMD EPYC), summing to 2.7 min.", "r²SCAN+rVV10 single point, 4 runs (spin-polarised, light settings): from 13 s (12 atoms, 216 k-points) to 22 s (24 atoms, 108 k-points) on 16 vCPUs, summing to 68 s.", "r²SCAN+rVV10 relaxation, 7 runs (spin-polarised): from 14 s (6 atoms, 432 k-points, 7 steps) to 69 s (24 atoms, 256 k-points, 2 steps) on 16 vCPUs (AMD EPYC), summing to 3.9 min.", "r²SCAN+rVV10 single point (24 atoms, 108 k-points, spin-polarised, light settings): 55 s on 16 vCPUs (AMD EPYC).", "r²SCAN+rVV10 single point with band energies, 3 runs (24 atoms, 256 k-points, spin-polarised): from 79 s (bands at 37 k-points) to 2.1 min (bands at 129 k-points) on 16 vCPUs (AMD EPYC), summing to 4.8 min.", "Together these used 3.1 vCPU-hours."]}}